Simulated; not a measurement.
{"formula": "Sc2FePtC", "space_group": "P4/mmm", "property": "relaxed structure and formation energy", "method": {"name": "r²SCAN", "program": "our DFT code", "known_error": "On magnetic metals in our tests, it missed measured formation enthalpies by 0.08 eV per atom and volumes by 2% on average. Its competing phases and elements may have used any of our builds. Put on one zero, their energies agreed within 0.13 meV per atom in nine of ten, but about one magnetic run in fifty ended in another state."}, "notes": ["A learned potential took the relaxation's first steps, and DFT finished it. No distortion of lower symmetry was looked for, except any that an order of spins or orbitals brings, so the crystal may be unstable against one.", "The values with spin–orbit coupling rest on a further run, with no atom moved and the spins started along c. All the others leave it out. In our tests on six compounds, our DFT code and VASP differed by 0.01 eV per atom on average in the coupling's effect on the formation energy.", "The hull is built from a list of measured and predicted phases of these elements, in the same method. Most of those were relaxed by a learned potential and then loosely by DFT, which in a few left the potential's cell as it was.", "In our tests the cohesive energies of 22 transition metals missed by 0.4 eV per atom on average, and a compound carries its elements' errors in proportion.", "The states at the Fermi level are averaged over about 0.1 eV.", "Our list of phases has no other structure of this formula, so none was compared.", "r²SCAN puts the magnetic metals Cr, Fe and Co too low in energy beside many of their compounds, so one that has been made can seem unstable, most of all where that element is among its competing phases. In our tests, the formation energies of CoSb, Co₂P, Zr₂Co, HfCo₂, FeGe, FeSi and Cr₃Si lay about 0.1 to 0.2 eV per atom above measured ones, but those of Pt's alloys with Cr or Fe (CrPt₃, FePt, FePt₃ and Fe₃Pt) lay about as far below.", "r²SCAN can give a metal moments that are too large, or that the real one lacks, and can choose the wrong order."], "structure": {"cell": {"a": 4.542, "c": 3.643}, "sites": [["Sc", "2e", 0, 0.5, 0.5], ["Fe", "1a", 0, 0, 0], ["Pt", "1c", 0.5, 0.5, 0], ["C", "1b", 0, 0, 0.5]], "relaxed_in": "r²SCAN", "before_relaxation": {"source": "a calculated one from the Alexandria database", "space_group": "P4/mmm", "cell": {"a": 4.554, "c": 3.605}, "sites": [["Sc", "2e", 0, 0.5, 0.5], ["Fe", "1a", 0, 0, 0], ["Pt", "1c", 0.5, 0.5, 0], ["C", "1b", 0, 0, 0.5]]}}, "values": {"formation_energy_eV_per_atom": -0.715, "energy_above_hull_meV_per_atom": 55, "cohesive_energy_eV_per_atom": 5.92, "band_gap_eV": 0.0, "states_at_fermi_level_per_eV_per_atom": 0.6, "unenhanced_sommerfeld_coefficient_mJ_per_K2_per_mol_of_atoms": 1.41, "density_g_per_cm3": 7.8, "volume_Å3_per_atom": 15.03, "magnetic_order": "antiferromagnetic", "kind_of_order_is_decided_in_this_method": true, "net_moment_μB_per_formula_unit": 0.0, "formation_energy_with_spin_orbit_eV_per_atom": -0.703, "band_gap_with_spin_orbit_eV": 0.0, "states_at_fermi_level_with_spin_orbit_per_eV_per_atom": 0.59, "dimensions_of_bonding": 3, "is_polar": false, "nearest_neighbours_Å": {"Fe–C": 1.82, "Sc–C": 2.27, "Sc–Pt": 2.91}, "neighbours": {"Sc": "2 C at 2.27 Å (180° apart), 4 Fe at 2.91 Å, 4 Pt at 2.91 Å and 6 Sc (4 at 3.21 and 2 at 3.64 Å)", "Fe": "2 C at 1.82 Å (180° apart), 8 Sc at 2.91 Å and 4 Pt at 3.21 Å", "Pt": "8 Sc at 2.91 Å and 4 Fe at 3.21 Å", "C": "2 Fe at 1.82 Å (180° apart) and 4 Sc at 2.27 Å [CFe₂Sc₄ octahedron]"}, "shortest_distances_of_other_pairs_Å": {"Fe–Fe": 3.64, "Pt–Pt": 3.64}, "lowest_mixture_of_other_formulas": [{"formula": "ScPt", "space_group": "Cmcm", "share_of_atoms": 0.4, "formation_energy_eV_per_atom": -1.32, "structure_is_from": "OQMD"}, {"formula": "Sc3FeC4", "space_group": "Immm", "share_of_atoms": 0.229, "formation_energy_eV_per_atom": -0.499, "structure_is_from": "the Materials Project"}, {"formula": "Sc4C3", "space_group": "I-43d", "share_of_atoms": 0.2, "formation_energy_eV_per_atom": -0.641, "structure_is_from": "the Materials Project"}, {"formula": "Fe", "share_of_atoms": 0.171}], "energy_above_that_mixture_meV_per_atom": 55}, "notes_on_the_results": {"notes": ["The formation energy is relative to hcp Sc (ferromagnetic in r²SCAN, unlike the real metal; the moments lower that metal by about 40 meV per Sc atom), ferromagnetic bcc Fe, fcc Pt and graphite.", "The ScPt in the mixture lies 15 meV per atom below a measured form, which is in space group Pm-3m (COD 1523662)."]}, "run_times": {"relaxation_and_ground_state": ["The learned potential PET-OMat, first guess at the structure, which DFT may not use (5 atoms): 10 s on 4 vCPUs (AMD EPYC).", "Our DFT code, r²SCAN single point, 24 runs: from 5 s (5 atoms, 432 k-points, light settings) to 19 s (10 atoms, 216 k-points, spin-polarised, light settings) on 4 vCPUs (AMD EPYC), summing to 4.6 min.", "Our DFT code, r²SCAN single point, 7 runs (spin-polarised): from 11 s (10 atoms, 640 k-points) to 36 s (20 atoms, 320 k-points) on 16 vCPUs (AMD EPYC), summing to 2.0 min.", "Our DFT code, r²SCAN relaxation, 3 runs (5 atoms, spin-polarised): from 13 s (448 k-points, 5 steps) to 19 s (432 k-points, 7 steps) on 4 vCPUs (AMD EPYC), summing to 47 s.", "Our DFT code, r²SCAN relaxation, 6 runs (spin-polarised): from 13 s (10 atoms, 256 k-points, 5 steps) to 37 s (20 atoms, 120 k-points, 7 steps) on 16 vCPUs (AMD EPYC), summing to 2.2 min.", "Our DFT code, r²SCAN single point with band energies (10 atoms, 640 k-points, bands at 157 k-points, spin-polarised): 16 s on 16 vCPUs (AMD EPYC).", "Our DFT code, r²SCAN single point with density of states (10 atoms, 128 k-points, 1,024-point k-mesh for the density of states, spin-polarised): 11 s on 16 vCPUs (AMD EPYC).", "Our DFT code, r²SCAN+SOC single point with density of states (10 atoms, 128 k-points, 1,024-point k-mesh for the density of states): 31 s on 16 vCPUs (AMD EPYC).", "Together these used 1.8 vCPU-hours."]}}